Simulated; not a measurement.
{"formula": "ZrTi3C2", "space_group": "P-3m1", "property": "magnetic ground state among collinear orders", "method": {"name": "r²SCAN", "program": "dft", "known_error": "On metals with no moment on V to Ni or in an f shell in our tests, it told rightly whether a magnet has a net moment or is an antiferromagnet in 4 of 7, gave moments to 7 of 18 that have no magnetic order, and made weak magnets' moments several times too large. Its competing phases and elements may have used one too. Put on one zero, their energies agreed within 0.13 meV per atom in nine of ten, but about one magnetic run in fifty ended in another state."}, "notes": ["The moments are spins alone, and a site's is that within a sphere whose radius is about 0.4 of its atom's shortest bond.", "The polarisation is averaged over about 0.1 eV."], "caution": "Some of these results are doubtful; see the notes after them.", "structure": {"cell": {"a": 6.247, "c": 5.102}, "sites": [["Zr", "2d", "1/3", "2/3", 0.2688], ["Ti", "6i", 0.1678, 0.8322, 0.7793], ["C", "1a", 0, 0, 0], ["C", "3e", 0.5, 0, 0]], "relaxed_in": "r²SCAN", "starting_structure": "a calculated one from the Alexandria database"}, "values": {"magnetic_order": "ferromagnetic", "kind_of_order_is_decided_in_this_method": false, "net_moment_μB_per_formula_unit": 0.42, "magnetisation_T": 0.057, "site_moments_μB": {"Zr": 0.03, "Ti": 0.05}, "spin_polarisation_at_fermi_level_percent": 8}, "ground_state": {"method": "r²SCAN", "program": "dft", "energy_above_hull_meV_per_atom": 78}, "notes_on_the_results": {"notes": ["The magnetic order is undecided, since a rougher run with opposed spins, which are slight within the atomic spheres, ended near or below parallel spins and wasn't followed up. The values are for the lowest of the other states. DFT often gives a metal weak moments that the real one lacks, so this one's may not be real.", "No state is clearly lower than this one, of those found from seven collinear starts. One rougher run, whose opposed spins are slight within the atomic spheres, ended 0.9 meV per Zr or Ti atom above parallel spins, and isn't counted among the other states."]}}